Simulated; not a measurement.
{"formula": "NiAl2O4", "space_group": "Imma", "property": "phonon spectrum", "method": {"name": "harmonic phonons by finite displacements in r²SCAN+U", "program": "Our DFT code for the forces and phonopy 4.13 for the dynamical matrices, with our own scripts for the force constants, their interpolation and the sums", "known_error": "In our tests of r²SCAN, 11 of 136 crystals with a measured structure had an imaginary mode, and in 7 crystals whose lowest mode was at 20i to 73i cm⁻¹, VASP's lay within 9 cm⁻¹ of it. Those tests had phonopy's usual interpolation, and not this one, which hasn't been tested against measurement. It's least sure for the softest sound waves, which it can make too stiff or too soft, above all in layers, chains or molecules."}, "notes": ["The force constants are from frozen waves at 5 distinct wavevectors, on a superlattice that is at least 11 Å across.", "The LO–TO splitting is from Born charges and ε∞ found by perturbation theory in our DFT code with PBEsol+U, on the crystal as relaxed in PBEsol+U, with a U of 6.2 eV on Ni, so the longitudinal modes and the highest frequency are less sure than the rest.", "The optical frequencies at Γ are without the shift of the longitudinal modes.", "The zone's boundary is listed only where a wave doubles the cell.", "A negative frequency is an imaginary one.", "Wavevectors q are in the reciprocal axes of the conventional cell.", "The remaining notes are on the crystal's structure and ground state.", "In our tests on oxides of divalent Mn or Ni, the gap in r²SCAN with a U was mostly too narrow, by up to 1.8 eV.", "r²SCAN+U can choose the wrong magnetic order, or give one to a crystal that really has none."], "caution": "Some of these results are doubtful; see the notes after them.", "values": {"has_imaginary_modes": true, "most_imaginary_frequency_cm-1": -125, "most_imaginary_at": "q = (0, 0, 1)", "highest_frequency_cm-1": 818, "optical_frequencies_at_gamma_cm-1": [194, 208, 211, 225, 229, 233, 249, 250, 268, 349, 355, 358, 390, 390, 401, 423, 442, 458, 460, 481, 490, 502, 506, 508, 512, 525, 544, 553, 588, 588, 603, 633, 644, 645, 658, 665, 673, 768, 781], "highest_longitudinal_frequency_at_gamma_cm-1": 810, "frequencies_at_zone_boundary_cm-1": {"q = (0, 0, 1)": [-125, 150, 160, 169, 198, 207, 225, 234, 308, 309, 333, 334, 334, 366, 371, 379, 385, 400, 404, 414, 433, 435, 489, 493, 503, 512, 520, 531, 553, 554, 583, 587, 612, 624, 629, 638, 651, 657, 711, 722, 769, 779], "q = (1/2, 0, 1/2)": [85, 126, 159, 160, 192, 229, 230, 239, 252, 259, 329, 336, 342, 346, 373, 396, 400, 403, 408, 435, 441, 472, 481, 493, 497, 498, 511, 545, 558, 560, 566, 570, 570, 596, 599, 641, 648, 650, 723, 770, 778, 804], "q = (0, 1/2, 1/2)": [96, 115, 160, 166, 194, 235, 239, 239, 240, 294, 303, 329, 343, 346, 373, 394, 396, 405, 427, 441, 445, 470, 486, 487, 492, 492, 508, 541, 562, 564, 568, 577, 593, 613, 631, 636, 642, 646, 702, 752, 775, 818], "q = (1/2, 1/2, 0)": [139, 139, 160, 160, 219, 219, 226, 226, 308, 308, 333, 333, 357, 357, 377, 377, 398, 398, 404, 404, 438, 438, 493, 493, 498, 498, 531, 531, 549, 549, 608, 608, 612, 612, 635, 635, 651, 651, 712, 712, 767, 767]}, "dispersion_cm-1": {"(ζ, 0, 0)": {"ζ = 0": [0, 0, 0, 194, 208, 211, 225, 229, 238, 250, 250, 268, 349, 355, 358, 390, 390, 401, 423, 442, 458, 466, 481, 490, 506, 508, 511, 525, 529, 553, 588, 588, 603, 611, 633, 645, 658, 665, 673, 769, 781, 802], "ζ = 1/2*": [70, 149, 167, 174, 191, 209, 229, 251, 263, 266, 277, 333, 335, 349, 371, 382, 405, 424, 425, 439, 439, 462, 483, 494, 505, 508, 508, 544, 556, 558, 558, 566, 588, 599, 602, 630, 650, 671, 721, 772, 776, 779], "ζ = 1": [-125, 150, 160, 169, 198, 207, 225, 234, 308, 309, 333, 334, 334, 366, 371, 379, 385, 400, 404, 414, 433, 435, 489, 493, 503, 512, 520, 531, 553, 554, 583, 587, 612, 624, 629, 638, 651, 657, 711, 722, 769, 779]}, "(0, ζ, 0)": {"ζ = 0": [0, 0, 0, 194, 208, 211, 225, 233, 237, 249, 250, 268, 349, 355, 358, 390, 390, 401, 423, 458, 460, 472, 481, 491, 502, 508, 511, 525, 544, 553, 574, 588, 588, 603, 644, 645, 658, 665, 673, 769, 781, 809], "ζ = 1/2*": [101, 107, 155, 182, 201, 216, 235, 257, 263, 270, 284, 300, 340, 378, 384, 402, 405, 411, 430, 433, 435, 456, 464, 496, 501, 508, 510, 541, 547, 558, 591, 593, 596, 597, 628, 638, 643, 664, 694, 754, 774, 794], "ζ = 1": [-125, 150, 160, 169, 198, 207, 225, 234, 308, 309, 333, 334, 334, 366, 371, 379, 385, 400, 404, 414, 433, 435, 489, 493, 503, 512, 520, 531, 553, 554, 583, 587, 612, 624, 629, 638, 651, 657, 711, 722, 769, 779]}, "(0, 0, ζ)": {"ζ = 0": [0, 0, 0, 194, 208, 211, 229, 233, 234, 249, 250, 268, 349, 355, 358, 390, 392, 401, 423, 442, 458, 460, 490, 502, 506, 508, 511, 525, 526, 544, 588, 588, 590, 622, 633, 644, 658, 665, 668, 768, 781, 810], "ζ = 1/2*": [5, 107, 151, 162, 185, 192, 234, 244, 253, 270, 283, 297, 343, 350, 380, 387, 393, 400, 425, 453, 454, 458, 475, 484, 499, 512, 513, 524, 549, 573, 577, 584, 591, 604, 628, 636, 641, 663, 708, 767, 781, 783], "ζ = 1": [-125, 150, 160, 169, 198, 207, 225, 234, 308, 309, 333, 334, 334, 366, 371, 379, 385, 400, 404, 414, 433, 435, 489, 493, 503, 512, 520, 531, 553, 554, 583, 587, 612, 624, 629, 638, 651, 657, 711, 722, 769, 779]}}, "density_of_states": {"bin_width_cm-1": 50, "percent_of_modes": [0, 1, 3, 6, 8, 6, 6, 9, 10, 9, 9, 10, 9, 3, 2, 6, 0], "percent_imaginary": 0.2}, "mean_frequency_cm-1": null, "zero_point_energy_meV_per_atom": null, "vibrational_entropy_J_per_K_mol_atoms": null, "isochoric_heat_capacity_J_per_K_mol_atoms": null}, "measured": ["Measured on Al2NiO4 (alloy, Fd-3m): highest zone-centre phonon 748 cm⁻¹ (nanostructure, Raman)."], "structure": {"cell": {"a": 5.693, "b": 5.859, "c": 7.938}, "sites": [["Ni", "4e", 0, 0.25, 0.634], ["Al", "4a", 0, 0, 0], ["Al", "4c", 0.25, 0.25, 0.25], ["O", "8h", 0, 0.0357, 0.2382], ["O", "8i", 0.2213, 0.25, 0.0096]], "relaxed_in": "r²SCAN+U (U = 2.4 eV on Ni)", "starting_structure": "a calculated one from the Materials Project"}, "ground_state": {"method": "r²SCAN+U", "program": "our DFT code", "energy_above_hull_meV_per_atom": 61, "magnetic_order": "antiferromagnetic"}, "notes_on_the_results": {"notes": ["For the interpolation, each force constant, apart from the dipoles' part, which is summed by Ewald's method, is shared among its pair's periodic images, with weights that fall as the seventh power of their distance, and the shares are then adjusted to meet Born and Huang's conditions of rotational invariance and zero stress. That leaves the modes at the superlattice's own wavevectors as they were calculated.", "There are imaginary modes at 1 of the 5 wavevectors that were calculated. The lowest calculated mode is 125i cm⁻¹ at the zone-boundary point q = (0, 0, 1). It has 65% of its kinetic energy on O, 22% on Al and 13% on Ni, and moves the atoms mostly along b. O moves furthest. So the crystal would distort at 0 K, unless zero-point motion prevents it. Heat can make such a structure stable, which harmonic phonons can't show.", "The sums over the modes don't count as values, since they need every mode to be real. With every imaginary mode, which is 0.2% of all, taken as a real one of the same size, the sums over the zone give a mean frequency of 445 cm⁻¹, a zero-point energy of 82.8 meV per atom, and at 298 K an entropy of 13.3 and a heat capacity of 17.0 J/(K·mol of atoms).", "The forces are those of its calculated antiferromagnetic order at 0 K.", "The dispersion's lines are in the reciprocal axes of the conventional cell, and run from Γ up to the wave that doubles the primitive cell. A point with * is interpolated, which is least sure for the lowest branches, and can make a real mode imaginary, or an imaginary one real. At ζ = 0 the longitudinal modes have their shift for that direction.", "The remaining notes are on the crystal's structure and ground state.", "The crystal's relaxation began in space group Fd-3m with 14 atoms in the primitive cell, and didn't keep that symmetry.", "The crystal lies 61 meV per atom above another structure of this formula, one from OQMD in space group P4_122."]}, "run_times": {"this_property": ["Our DFT code, r²SCAN+U single point, 66 runs (spin-polarised): from 11 s (28 atoms, 64 k-points) to 84 s (56 atoms, 32 k-points) on 16 vCPUs (AMD EPYC), summing to 54 min.", "Our DFT code, PBEsol+U single point (28 atoms, 36 k-points, spin-polarised): 12 s on 4 vCPUs (AMD EPYC).", "Our DFT code, PBEsol+U single point (28 atoms, 150 k-points, spin-polarised): 11 s on 16 vCPUs (AMD EPYC).", "Our DFT code, PBEsol+U relaxation (28 atoms, 36 k-points, spin-polarised, 6 steps): 9 s on 16 vCPUs (AMD EPYC).", "Our DFT code, PBEsol+U single point with band energies, 3 runs (28 atoms, 150 k-points, spin-polarised): from 9 s (bands at 25 k-points) to 19 s (bands at 72 k-points) on 16 vCPUs (AMD EPYC), summing to 39 s.", "Our DFT code, PBEsol+U DFPT permittivity and Born charges with their ground state (28 atoms, 36 k-points, 144-point k-mesh for the field's response in a reduced basis, spin-polarised): 2.5 min on 16 vCPUs (AMD EPYC).", "phonopy, phonon spectrum and thermal properties from given force constants (14 atoms): 5 s on 4 vCPUs (AMD EPYC).", "phonopy, phonon spectrum and thermal properties from given force constants (14 atoms): 31 s on 1 vCPU (Intel Xeon).", "phonopy, phonon density of states from given force constants (14 atoms): 13 s on 1 vCPU (Intel Xeon).", "phonopy, phonon dispersion from given force constants (14 atoms): 1 s on 1 vCPU (Intel Xeon).", "Together these used 15 vCPU-hours."]}}